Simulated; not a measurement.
{"formula": "La6InGa", "space_group": "P4/mmm", "property": "plasma frequency and Fermi velocity", "method": {"name": "r²SCAN", "program": "The DFT code and BoltzTraP2 26.3.1", "known_error": "In our tests on 28 metals, its plasma frequencies missed the measured ones by 13% in the median and were mostly too high, most of all in the magnets Fe and FeSn, at 1.7 and 2.6 times the measured."}, "notes": ["BoltzTraP2 interpolated the bands from 1330 irreducible k-points. The sums over the Fermi surface are at 300 K, without spin–orbit coupling. The plasma frequency is Drude's, unscreened. All electrons are taken to have one mean free path λ, which isn't calculated. Correlations that make electrons heavier are left out.", "These are the figures of the magnetic order that is given, and can change much with that order."], "caution": "The crystal's structure or ground state is in some doubt; see the notes after the results.", "values": {"plasma_frequency_eV": 3.56, "rms_fermi_velocity_1e5_m_per_s": 3.45, "resistivity_times_mean_free_path_1e-16_ohm_m2": 14.7, "lowest_plasma_frequency_eV": 3.56, "highest_plasma_frequency_eV": 3.57, "resistivity_times_mean_free_path_along_best_axis_1e-16_ohm_m2": 14.6, "resistivity_times_mean_free_path_along_worst_axis_1e-16_ohm_m2": 14.9, "spin_polarisation_of_current_percent": 0}, "structure": {"cell": {"a": 5.012, "c": 10.008}, "sites": [["La", "1a", 0, 0, 0], ["La", "1b", 0, 0, 0.5], ["La", "4i", 0, 0.5, 0.2574], ["In", "1c", 0.5, 0.5, 0], ["Ga", "1d", 0.5, 0.5, 0.5]], "relaxed_in": "r²SCAN", "starting_structure": "a calculated one from the Alexandria database"}, "ground_state": {"method": "r²SCAN", "program": "dft", "energy_above_hull_meV_per_atom": 41, "magnetic_order": "ferromagnetic", "kind_of_order_is_decided_in_this_method": false}, "notes_on_the_results": {"notes": ["The plasma frequency is 3.56 eV in the ab plane and 3.57 along c, with a root mean square of 3.56.", "The resistivity times λ is 14.6 × 10⁻¹⁶ Ω m² in the ab plane and 14.9 along c, with a harmonic mean of 14.7.", "The mean plasma frequency is 2.52 eV for the majority spin and 2.52 eV for the minority spin, which add in squares. In these sums the two spins have 0.76 and 0.52 states per eV and atom, with root-mean-square velocities of 3.18 and 3.81 × 10⁵ m/s. With one relaxation time, the current's spin polarisation is 0%.", "The remaining notes are on the crystal's structure and ground state.", "The magnetic order is undecided, since the lowest states are too close to rank with confidence. DFT often gives a metal weak moments that the real one lacks, so this one's may not be real."]}, "run_times": {"this_property": ["r²SCAN single point with band energies, 10 runs (8 atoms, 384 k-points, spin-polarised): from 14 s (bands at 93 k-points) to 50 s (bands at 665 k-points) on 16 vCPUs (AMD EPYC), summing to 5.5 min.", "BoltzTraP2, band interpolation and Boltzmann transport, 5 runs (8 atoms, 17 bands): from 5 s (40 irreducible k-points) to 27 s (1,330 irreducible k-points) on 4 vCPUs (AMD EPYC), summing to 54 s.", "Together these used 92 vCPU-minutes."]}}